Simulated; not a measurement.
{"title": "Electromigration: the electrons' wind on Mo as it jumps into a vacancy of Mo3Al", "method": "Plane-wave PAW DFT, at 570 eV with a Fermi–Dirac smearing of 0.1 eV and no spin–orbit coupling, in a cell of 128 sites at the cold lattice. r²SCAN relaxed this named jump's ends, from shaken starts, and its path, by a nudged elastic band of five images that also tried three routes to the side, and searched its start and top for lower electronic states. Other routes through the crystal weren't searched here. On a spline through that band, and with no further relaxation, 11 images (half of them by symmetry) gave self-consistent Hamiltonians on 4×4×4 k-points, which the program projected on s, p and d orbitals on 2×2×2. The highest energy is that of a parabola through the top three. The wind is from our own script, and not from that program. It sets each Hamiltonian into the infinite crystal, solves for the scattered waves at the Fermi level (broadened by 0.06 eV) to all orders, fills them as a current would with one relaxation time for all, and sums their work on the atom and its yielding neighbours. Between images it interpolates the Hamiltonians by a cubic, and takes more points of that wherever the force peaks. PBEsol, RPBE and LAK take the same path, scaled to each one's own volume of the crystal, and start from the same spin state. This is a jump in the bulk, whereas atoms in a thin line mostly move along its boundaries and faces. LAK's energies aren't given.", "our tests": "From cells of 64 sites to ones of 108 or 125, r²SCAN's K changed by 1 to 11% for the own atoms of Al, Cu and Mo, by 9 µΩ·cm (over half of a value near zero) for Rh's, and by 40% for Ni in NiAl. From about 100 sites to twice as many, it changed by 7% for that jump and by 4% for one of Al in CuAl2. Twice as many images changed it by 2% or less for Mn in Cu and Nb in Al3Nb, by 3 and 12 µΩ·cm (17% and nearly all, of values near zero) for Ir in IrAl and Rh in RhSi, and by 6 to 48% for Co in Cu, Rh, Ir, W and Co2Si, whose electronic state seems to switch on the way. A band of 11 images changed it by at most 5% in five crooked jumps, and twice the broadening raised Mo's by 11%. On unrelaxed jumps in PBEsol, a rough second route through the program's own linear response gave the force at the top within about 15% in Cu and Al and 35% in Mo. The single relaxation time is untested, and matters most where electrons and holes nearly cancel.", "lab check": "This method missed its lab check. Against 14 firmly measured effective charges times resistivities, nearly all in noble or simple metals, the main method had the wrong sign in 1 (sodium, whose cold cell distorted), and erred by a factor of 1.7 on average, with a wrong sign counted as tenfold. Against 14 less certain ones it had the wrong sign in 4, and the factor was 3.3. In transition metals its sign was wrong in 3 of 4. Most measurements include the direct force, and laboratories differ severalfold. We found none for Ru, Mo, Rh, Ir, W or a compound.", "host": {"formula": "Mo3Al", "structure": "A15", "space group": "Pm-3n (223)", "a, b and c in r²SCAN, Å": [4.947, 4.947, 4.947]}, "jump": {"sites": "from the Mo site to another", "length, Å": 3.03, "in units of a, b and c": [-0.25, 0.5, -0.25], "its path, in r²SCAN": "With its copies this jump leads through the whole crystal."}, "result": {"about": "K is the current's work over the whole jump, divided by the jump's length, the charge e and the current density. It's negative where the atom is pushed along the electrons' flow, towards the anode, and K over the metal's resistivity is the wind's part of this jump's effective charge Z*. The field's direct force isn't in it. An element's measured Z* combines all the jumps that carry it through the crystal, and a solute's also has the flow of vacancies around it.", "the wind's coefficient K, in µΩ·cm, for a current along the jump": {"r²SCAN": -207, "PBEsol": -231, "RPBE": -199, "LAK": -148}, "K with the Fermi level 0.05 eV lower and higher, in r²SCAN": [-256, -141], "direction": "As calculated, with the current along the jump, the wind pushes it along the electrons' flow in each method, and their range is 42% of their mean. K's real sign may be the opposite, since this method often had the wrong sign against the few, uncertain measurements in transition metals.", "the size of its mean force at 10 MA/cm², in r²SCAN, eV/µm": 0.21, "the highest energy over the start, with no current, eV": {"r²SCAN": 3.5, "PBEsol": 3.47, "RPBE": 3.22}, "rates": {"about": "The common logarithm of (kT/h) exp(−E/kT), per second, for this jump once the vacancy is there, with the highest energy as E. The prefactor is assumed, so it may be a power of ten or two off. In our tests, larger cells changed such barriers by up to 7%, or by up to about 2.5 powers of ten at 105 °C.", "105 °C": {"r²SCAN": -33.7, "PBEsol": -33.3, "RPBE": -30.0}, "400 °C": {"r²SCAN": -13.1, "PBEsol": -12.8, "RPBE": -11.0}}}, "along the path, in r²SCAN": {"the atom's progress along the jump at each image, Å": [-0.04, 0.21, 0.5, 0.83, 1.18, 1.52, 1.85, 2.2, 2.53, 2.82, 3.07], "energy at each image, eV": [0.0, 0.29, 1.06, 2.26, 3.25, 3.5, 3.25, 2.26, 1.06, 0.29, 0.0], "K in each stretch between images, µΩ·cm": [31, 61, -127, -296, -573, -575, -296, -127, 61, 31], "its nearest atoms in r²SCAN, Å": {"at the start": ["2 Mo at 2.47", "2 Al at 2.74", "1 Al at 2.75", "1 Al at 2.77"], "at the top": ["2 Mo at 2.45", "2 Al at 2.49", "1 Mo at 2.61"]}, "the whole defect's resistivity, µΩ·cm per at.%": {"by our script, with Ziman's formula, along the jump": {"at the start": 51.7, "at the middle image": 69.8}, "at the start, as a mean over directions": {"by that formula": 51.5, "by the program's own solver, in r²SCAN": 52.8}}}, "series": ["The electrons' wind on the host atoms in conductors for wiring"], "structures, in r²SCAN": {"crystal": {"primitive vectors, Å": [[4.9469, 0.0, 0.0], [0.0, 4.9469, 0.0], [0.0, 0.0, 4.9469]], "atoms, Å": ["Al 0 0 0", "Al 2.4735 2.4735 2.4735", "Mo 1.2367 0 2.4735", "Mo 3.7102 0 2.4735", "Mo 0 2.4735 1.2367", "Mo 0 2.4735 3.7102", "Mo 2.4735 3.7102 0", "Mo 2.4735 1.2367 0"], "supercell, in primitive vectors": [[2, 0, 2], [0, 2, 2], [-2, 0, 2]]}, "the jump's two sites, Å": [[1.2367, 0.0, 2.4735], [0.0, 2.4735, 1.2367]], "the atom and its nearest at the start, from its first site": ["Mo -0.002 -0.03 0.03", "Mo -2.471 -0.028 0.03", "Mo 2.472 0.01 -0.003", "Al -1.237 0.011 2.472", "Al 1.237 -2.475 -0.001", "Al -1.237 0.049 -2.423", "Al 1.187 2.474 -0.052", "Mo 1.234 -1.236 2.472", "Mo -1.235 -2.48 1.237", "Mo 1.243 1.24 2.45", "Mo -1.237 2.473 1.15", "Mo -1.238 -2.477 -1.238", "Mo 1.228 -1.235 -2.473", "Mo 1.265 1.24 -2.504", "Al -3.661 2.474 -0.053", "Al -3.71 -2.474 -0.001", "Al 3.71 0 2.472", "Al 3.712 0 -2.474", "Mo -1.237 2.474 3.649"], "the atom and its nearest at the top, from its first site": ["Mo -0.519 1.237 -0.722", "Mo -2.456 -0.082 -0.018", "Mo -1.22 2.557 1.219", "Al -1.292 -0.127 -2.659", "Al 1.421 2.599 0.056", "Mo 1.33 1.237 -2.565", "Mo -1.21 2.452 -3.583", "Mo 2.346 0.021 -0.025", "Al -3.637 2.472 -0.039", "Al -1.198 0.001 2.399", "Mo 1.236 3.704 -2.466", "Mo 1.229 -1.231 -2.474", "Mo -3.678 1.225 -2.477", "Mo 1.241 1.248 2.442", "Mo -1.273 -2.493 -1.236", "Mo -0.001 4.969 0.035", "Al -1.248 4.9 -2.415", "Al 1.178 -2.426 0.011", "Mo -2.484 4.998 0.046", "Mo -1.28 -2.525 1.248"]}, "run_times": ["r²SCAN relaxation of the perfect crystal (8 atoms): 12 s on 8 vCPUs (AMD EPYC).", "r²SCAN relaxations and nudged elastic band in the DFT code, in which at least one calculation stopped for want of memory (127 atoms): 4,776 s on 16 vCPUs (AMD EPYC).", "r²SCAN relaxations and nudged elastic band in the DFT code (127 atoms): 184 s on one H200.", "r²SCAN single points along a jump, with their models in local orbitals, in the DFT code (127 atoms): 2,798 s on 32 vCPUs (AMD EPYC).", "PBEsol stresses of the perfect crystal, for its volume, in the DFT code (8 atoms): 11 s on 8 vCPUs (AMD EPYC).", "PBEsol single points along a jump, with their models in local orbitals, in the DFT code (127 atoms): 4,155 s on 32 vCPUs (Intel Xeon).", "RPBE stresses of the perfect crystal, for its volume, in the DFT code (8 atoms): 11 s on 8 vCPUs (AMD EPYC).", "RPBE single points along a jump, with their models in local orbitals, in the DFT code (127 atoms): 6,952 s on 32 vCPUs (Intel Xeon).", "LAK stresses of the perfect crystal, for its volume, in the DFT code (8 atoms): 19 s on 8 vCPUs (AMD EPYC).", "LAK single points along a jump, with their models in local orbitals, in the DFT code (127 atoms): 4,845 s on 32 vCPUs (Intel Xeon).", "r²SCAN residual resistivity in the DFT code (127 atoms): 604 s on 16 vCPUs (AMD EPYC)."]}